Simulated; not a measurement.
{"formula": "SrPb3S4", "space_group": "Cmmm", "property": "refractive index and optical absorption", "method": {"name": "r²SCAN with spin–orbit coupling, by independent particles, with the shift that would give HSE06's gap without the coupling, and without excitons, local fields or phonons", "program": "dft", "known_error": "In our tests it missed 15 measured gaps of compounds of Tl, Pb or Bi by 0.4 eV on average, mostly too low, and eight refractive indices were 4% too high."}, "notes": ["Each transition is smeared by 0.1 eV, which limits how well an onset is placed.", "The remaining notes are on the crystal's structure and ground state.", "The ground state's two gaps alone don't show whether spin–orbit coupling has inverted the bands.", "Without spin–orbit coupling, the gap in r²SCAN+rVV10 of a compound of Pb, Bi or Po can be far wider than the real one, as it is in PbTe and Bi₂Te₃.", "With spin–orbit coupling a gap in r²SCAN+rVV10 is usually too narrow, unless the bands are inverted, so it needn't be nearer the real one than the gap without."], "caution": "Some of these results are doubtful; see the notes after them.", "values": {"refractive_index_at_long_wavelengths": 3.47, "electronic_permittivity": 12.0, "refractive_index_at_589_nm": 3.83, "refractive_index_at_589_nm_by_polarisation": {"along a": 3.78, "along b": 3.9, "along c": 3.8}, "birefringence_at_long_wavelengths": 0.041, "birefringence_at_589_nm": 0.117, "abbe_number": null, "onset_of_direct_absorption_at_1_per_μm_eV": 0.74, "onset_above_band_gap_eV": 0.23, "onset_of_direct_absorption_at_10_per_μm_eV": 1.71, "direct_absorption_at_589_nm_per_μm": 18, "efficiency_of_an_ideal_solar_cell_0.5_μm_thick_by_direct_absorption_percent": 13.8}, "structure": {"cell": {"a": 8.443, "b": 11.929, "c": 4.216}, "sites": [["Sr", "2a", 0, 0, 0], ["Pb", "2b", 0.5, 0, 0], ["Pb", "4f", 0.25, 0.25, 0.5], ["S", "4h", 0.2486, 0, 0.5], ["S", "4i", 0, 0.2493, 0]], "relaxed_in": "r²SCAN+rVV10", "starting_structure": "a calculated one from the Alexandria database"}, "ground_state": {"method": "r²SCAN+rVV10", "program": "dft", "energy_above_hull_meV_per_atom": 10, "magnetic_order": "none"}, "notes_on_the_results": {"notes": ["Every transition is moved up by 0.18 eV, which without the coupling would make the least direct gap 1.20 eV, as in HSE06. The coupling narrows r²SCAN's least direct gap by 0.68 eV, to 0.33 eV, which the shift makes 0.52 eV. It narrows r²SCAN's band gap by 0.68 eV, and the same change turns the 1.19 eV in HSE06 into 0.51 eV.", "The polarisations' onsets lie close together: their spread, from where one reaches 1 per μm to where all do, is 0.01 eV.", "Up to 8 eV, the mean ε₂, smoothed by 0.1 eV, has a peak of 16 at 3.6 eV.", "Light of 589 nm lies above the direct gap, so the index there is the real part of a complex one, which we haven't tested and which can change fast with the wavelength. The mean index rises by 0.0082 from 656 to 486 nm, for an Abbe number of 344.7, which doesn't count, since the crystal absorbs at or near those wavelengths.", "Sunlight (AM1.5G) offers 66.4 mA/cm² above the band gap of 0.51 eV, of which a film 500 nm thick on a mirror, with no reflection at its front, absorbs 59.6. With only the radiative loss of a perfect absorber with that gap, a film's efficiency would be 13.8%.", "Without the coupling, by the same functional and shift, absorption would reach 1 per μm at 1.37 eV, which is 0.18 eV above its band gap of 1.19 eV; the spread between polarisations would be 0.26 eV; at 589 nm the absorption would be 6.2 per μm and the index 3.71; a film's efficiency would be 26.4%."]}, "run_times": {"this_property": ["r²SCAN single point, 2 runs (8 atoms): 3 s (54 k-points) and 13 s (225 k-points) on 4 vCPUs.", "r²SCAN single point with band energies, 2 runs (8 atoms, 54 k-points): 4 s (bands at 8 k-points) and 16 s (bands at 76 k-points) on 4 vCPUs.", "HSE06 single point with band energies (8 atoms, 105 k-points, bands at 4 k-points): 26 s on 16 vCPUs (Intel Xeon).", "r²SCAN+SOC single point with band energies (8 atoms, 54 k-points, with a search for the band edges over many further k-points): 17 s on 16 vCPUs (Intel Xeon).", "r²SCAN+SOC ground state and band symmetries (8 atoms, 96 k-points): 41 s on 16 vCPUs (Intel Xeon).", "r²SCAN+SOC single point with independent-particle optics (8 atoms, 150 k-points, 4,050-point k-mesh for the optics, 164 bands): 6.9 min on 16 vCPUs (Intel Xeon).", "r²SCAN single point with independent-particle optics (8 atoms, 150 k-points, 4,050-point k-mesh for the optics, 82 bands): 39 s on 16 vCPUs (Intel Xeon).", "r²SCAN single point with independent-particle optics (8 atoms, 80 k-points, 20-point k-mesh for the optics, 82 bands, k·p interpolation between the k-points): 42 s on 4 vCPUs (Intel Xeon).", "Together these used 2.5 vCPU-hours."]}}